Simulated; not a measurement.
{"fragment": "Mo((CH3)3CN)2(HN(CH3)2)(N(CH3)2)N", "formula": "MoC12H31N5", "face": "β-Mo₂N(001)", "about": "Part of a network of reactions for the thermal atomic layer deposition of Mo2N on itself. The slab was cut from the crystal at rev-vdW-DF2's lattice (a = 4.244, c = 7.987 Å), and is 10.3 Å thick, with its lowest 67% of atoms held and Mo and N outermost. In rev-vdW-DF2 it had the lowest surface energy of 12 endings with the film's own formula, of 8 low-index faces that aren't polar, each in its smallest cell. In rev-vdW-DF2's tests of this slab with Cl, CO and an adatom, a finer k-mesh than the energies' moved an energy of adsorption by up to 0.03 eV (1.3%), a wider cell (where the site was the same) by 0.01 eV (0.4%), and more held layers by 0.01 eV (0.6%), where the percentages are of those energies' mean size. In rev-vdW-DF2 3.5% of the bulk crystal's phonon modes are imaginary, down to 125i cm⁻¹, so it may distort, though this slab didn't. By that functional's static energies this ending would take up more N wherever the film is stable, so a lone fragment here binds to a face that would probably be partly covered. Vibrations are taken on a rigid slab, so by the reduced mass the stretch of a bond to one of its N, other than H's, can be a quarter or more too low. The film is taken to be this form of the crystal, though it may grow in another, or be amorphous.", "method": "Plane-wave PAW DFT. rev-vdW-DF2 made the structures and vibrations, from starts that learned potentials proposed, and r²SCAN+rVV10, optB88-vdW and RPBE are single points on those structures. optB88-vdW is close kin to rev-vdW-DF2, so their agreement shows little, and RPBE has no dispersion, so it binds large fragments too weakly. A star marks what is adsorbed. Each fragment is alone in its cell on a clean face, where a film that grows is crowded and rough. Energies are electronic, with no zero-point energy unless they say so. The slab is Mo108N54, with its lowest 108 atoms held, in a cell of 1.62 nm² by 30 Å, with a dipole correction. Its k-mesh is 2×2 shifted for structures and 2×2 shifted for energies, which are extrapolated from a Gaussian smearing of 0.2 eV. Each energy had a search for lower electronic states. rev-vdW-DF2's also tested for a magnet, and the other methods have spin only where it found one. Free molecules and solids were relaxed in rev-vdW-DF2 too, in cells and meshes of their own, and each method has one cutoff for them and the slab. Atoms count as bonded within 1.22 times the sum of their covalent radii plus 0.1 Å, and hollows of different stacking aren't told apart. Wavenumbers are with the slab held still, so by the reduced mass the stretch of a bond to one of its atoms is too low, by up to about half where that atom is much the lighter.", "search": "The learned potential PET-MAD relaxed 112 starts, which were made by docking it at random sites. It then tried 96 changes to the lowest. Another learned potential relaxed 144 more starts. DFT relaxed 4 of the proposed structures.", "known_errors": ["Against 9 binding energies of H, O and small molecules on Ru, Rh and Ir, derived from measurements, the mean absolute error was 0.33 eV (29% of the mean size) in rev-vdW-DF2, 0.49 (43%) in r²SCAN+rVV10, 0.33 (29%) in optB88-vdW and 0.29 (25%) in RPBE. In rev-vdW-DF2, all of them were too strong. RPBE's error is mostly that of NH₃ and two alkanes, which it binds too weakly or not at all. In rev-vdW-DF2, 7 differences between them of over 0.2 eV (0.61 on average) were 25% off, and 100% had the right sign. So rev-vdW-DF2 missed our pass mark (0.2 eV and 25%, with differences under 50% off and 85% right in sign). Trends between faces are barely tested. No measured case had a halogen, a precursor or a large ligand, or was on Mo or a compound.", "In all 26 whole reactions that were checked against tabulated enthalpies (of metal halides, carbonyls and RuO₄), all four methods put the way from the gaseous precursor to the film too far uphill, by a mean 1.6 to 1.9 eV a molecule (47% to 57% of the mean size). Their spread doesn't show this error, and how it's shared among the steps is unknown.", "A random 75 early fragments were searched again, about three times as hard and from another seed. In rev-vdW-DF2 that found a state over 0.1 eV lower (3% of a mean formation energy) in 6 of them, by at most 0.8 eV. The larger ones among them had had about 50 to 65 starts on PET-MAD, where later ones have 112."], "first_starts_that_became_something_else_on_PET-MAD": {"Mo((CH3)3CN)2(N(CH3)2)N* + HN(CH3)2*": 63, "Mo((CH3)3CN)2(HN(CH3)2)N* + N(CH3)2*": 4, "Mo((CH3)3CN)2(HN(CH3)2)(N(CH3)2)* + N*": 4, "Mo((CH3)3CN)2N* + HN(CH3)2* + N(CH3)2*": 2, "others": 10}, "formation_energy_eV": {"reaction": "Mo(solid) + 12 CH4(g) + 5 NH3(g) → Mo((CH3)3CN)2(HN(CH3)2)(N(CH3)2)N* + 16 H2(g)", "rev-vdW-DF2": 5.72, "r²SCAN+rVV10": 6.41, "optB88-vdW": 5.11, "RPBE": 12.85, "range": "7.74 eV, 103% of their mean size (1.30 eV without RPBE)", "signs": "agree"}, "in_rev-vdW-DF2": {"bonded": "Mo to 4 Mo; H to 1 Mo (×2); N to 1 Mo (×4)", "bonds_to_the_slab_Å": {"Mo1–Mo(s)": [2.75, 2.81, 2.82, 2.91], "H3–Mo(s)": [2.16], "N15–Mo(s)": [2.07], "H22–Mo(s)": [2.12], "N29–Mo(s)": [2.0], "N44–Mo(s)": [2.17], "N49–Mo(s)": [1.75]}, "own_bonds_Å": {"C2–C6": 1.54, "C6–C7": 1.54, "C6–C11": 1.54, "Mo1–N15": 1.99, "C6–N15": 1.47, "C16–C20": 1.54, "C20–C21": 1.54, "C20–C25": 1.54, "Mo1–N29": 2.0, "C20–N29": 1.47, "Mo1–N34": 2.52, "C30–N34": 1.48, "N34–C36": 1.48, "Mo1–N44": 2.34, "C40–N44": 1.46, "N44–C45": 1.46, "Mo1–N49": 2.09}, "bader_charge_e": -1.68, "bader_charges_e": {"Mo1": 1.49, "C2": -0.05, "C6": 0.38, "C7": 0.03, "C11": 0.02, "N15": -1.12, "C16": 0.01, "C20": 0.38, "C21": -0.04, "C25": 0.01, "N29": -1.11, "C30": 0.32, "N34": -0.96, "C36": 0.31, "C40": 0.32, "N44": -1.08, "C45": 0.3, "N49": -1.01}, "work_function_eV": {"clean": 4.16, "with_it": 2.93}, "d_band_centre_of_the_bonded_atoms_when_clean_eV": -0.31, "largest_move_of_a_slab_atom_Å": 0.44, "wavenumbers_cm-1": "57 69 72 93 100 107 115 133 142 144 159 162 173 186 193 197 204 213 231 237 247 255 258 262 268 274 283 288 294 305 308 312 315 316 356 374 378 384 390 400 416 425 430 450 490 509 518 520 527 548 598 768 769 803 859 861 866 873 878 908 919 930 942 952 961 966 971 994 1002 1003 1008 1041 1041 1090 1098 1113 1125 1132 1167 1173 1175 1182 1183 1186 1235 1266 1269 1290 1305 1330 1338 1344 1354 1382 1386 1389 1394 1400 1402 1403 1412 1415 1418 1419 1427 1428 1432 1437 1441 1447 1453 1459 1466 1480 1487 1496 2611 2671 2681 2720 2811 2813 2885 2890 2900 2921 2948 2951 2952 2954 2957 2962 2989 2996 3008 3016 3022 3028 3029 3036 3046 3049 3051 3080 3088 3101 3416", "poses_and_their_eV_above_it_on_the_structures_mesh": [["Mo to 4 Mo; H to 1 Mo (×2); N to 1 Mo (×4)", 0.0], ["Mo to 4 Mo and 1 N; H to 1 Mo (×2); N to 1 Mo (×4)", 0.55], ["Mo to 4 Mo; N to 1 Mo (×3); N to 5 Mo", 0.58], ["Mo to 4 Mo; N to 1 Mo (×3); H to 1 Mo; N to 5 Mo", 0.67]], "structure_Å": "Mo1 0.00 0.00 1.88; C2 -4.17 -1.29 2.43; H3 -4.63 -0.93 1.47; H4 -5.01 -1.37 3.13; H5 -3.73 -2.29 2.33; C6 -3.14 -0.22 2.85; C7 -2.73 -0.55 4.29; H8 -2.03 0.20 4.69; H9 -2.27 -1.54 4.34; H10 -3.62 -0.55 4.95; C11 -3.86 1.14 2.86; H12 -4.34 1.32 1.87; H13 -3.16 1.96 3.07; H14 -4.67 1.17 3.60; N15 -1.98 -0.18 1.95; C16 1.20 3.97 2.84; H17 1.15 4.81 3.55; H18 1.36 4.43 1.83; H19 2.06 3.34 3.08; C20 -0.11 3.16 2.83; C21 -1.26 4.07 2.33; H22 -0.88 4.58 1.41; H23 -1.49 4.88 3.04; H24 -2.18 3.50 2.15; C25 -0.47 2.82 4.29; H26 0.39 2.41 4.84; H27 -1.32 2.14 4.34; H28 -0.76 3.74 4.82; N29 0.03 2.00 1.94; C30 0.52 -1.26 5.19; H31 1.35 -1.94 4.99; H32 0.58 -0.97 6.26; H33 -0.42 -1.78 5.02; N34 0.64 -0.08 4.31; H35 -0.06 0.60 4.63; C36 1.97 0.53 4.55; H37 2.10 1.41 3.91; H38 2.74 -0.20 4.25; H39 2.10 0.79 5.61; C40 1.40 -2.98 2.44; H41 2.28 -2.34 2.32; H42 1.31 -3.28 3.50; H43 1.57 -3.96 1.90; N44 0.18 -2.33 1.96; C45 -0.95 -3.12 2.46; H46 -1.89 -2.63 2.21; H47 -0.90 -3.26 3.56; H48 -0.93 -4.15 2.02; N49 2.09 -0.11 1.84; Mo(s) -1.98 -0.07 -0.12; Mo(s) 2.18 -0.05 0.09; Mo(s) 0.14 -2.05 -0.19; Mo(s) 0.10 1.95 -0.07; Mo(s) -4.21 -2.16 -0.25; Mo(s) -2.00 4.19 -0.35"}, "run_times": ["a search for a fragment's poses with the learned potential PET-MAD (211 atoms): 6,186 s on 16 vCPUs (Intel Xeon).", "relaxations with a learned potential, and not DFT (211 atoms): 57 s on one shared H100.", "rev-vdW-DF2 relaxation of a slab, 5 runs (162 to 211 atoms): 446 to 1,989 s each on 16 vCPUs (AMD EPYC, Intel Xeon).", "rev-vdW-DF2 single point on a slab, with a search for lower electronic states, 3 runs (162 to 211 atoms): 199 to 781 s each on 16 vCPUs (AMD EPYC, Intel Xeon).", "r²SCAN+rVV10 single point on a slab, with a search for lower electronic states, 2 runs (162 to 211 atoms): 401 to 519 s each on 16 vCPUs (AMD EPYC, Intel Xeon).", "optB88-vdW single point on a slab, with a search for lower electronic states, 2 runs (162 to 211 atoms): 121 to 143 s each on 16 vCPUs (AMD EPYC).", "RPBE single point on a slab, with a search for lower electronic states, 2 runs (162 to 211 atoms): 101 to 186 s each on 16 vCPUs (Intel Xeon).", "rev-vdW-DF2 force constants of an adsorbate by finite differences in the DFT code, 9 runs (211 atoms): 1,872 to 3,857 s each on 16 vCPUs (AMD EPYC, Intel Xeon)."]}